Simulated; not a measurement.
{"formula": "BaLa2O4", "space_group": "Cmcm", "property": "phonon spectrum", "method": {"name": "harmonic phonons by finite displacements in r²SCAN", "program": "The DFT code for the forces and phonopy 4.13 for the interpolation, with our own scripts for the force constants and sums", "known_error": "In our tests of r²SCAN on insulators without moments, the highest optical frequency at Γ, without any longitudinal shift, was typically 1.3% from the measured one (91 crystals) and the entropy at 298 K 1.2% (62), with nine in ten within about 6 and 4%, but one soft polar mode was 30% too low."}, "notes": ["The force constants are from frozen waves at 6 distinct wavevectors, on a superlattice that is at least 7 Å across.", "The LO–TO splitting is from Born charges and ε∞ found by perturbation theory with r²SCAN.", "The optical frequencies at Γ are without the shift of the longitudinal modes.", "The sums over the modes are given whether or not the crystal survives to each temperature, and leave out anharmonicity and thermal expansion.", "An instability between the calculated wavevectors could be missed, as could a weak one to a uniform strain.", "The Debye temperature is that of a Debye spectrum with the same mean frequency, and can lie far from the usual one, which rests on the sound waves.", "The dispersion's lines are in the reciprocal axes of the conventional cell, and run from Γ up to the wave that doubles the primitive cell. A point with * is interpolated, which is least sure for the lowest branches, and can make a real mode imaginary. At ζ = 0 the longitudinal modes have their shift for that direction. On a superlattice under 10 Å across, a low mode with * can be off by half or more, as one was in our test of HfVGe. Here the interpolation may well make the lowest modes too soft.", "Wavevectors q are in the reciprocal axes of the conventional cell. After ≡ comes the shortest equivalent one.", "The remaining notes are on the crystal's structure and ground state.", "The gap in r²SCAN is typically 20 to 30% too narrow, by our tests."], "caution": "Some of these results are doubtful; see the notes after them.", "values": {"has_imaginary_modes": false, "highest_frequency_cm-1": 525, "optical_frequencies_at_gamma_cm-1": [31, 43, 58, 65, 76, 78, 90, 95, 96, 112, 120, 122, 154, 180, 186, 188, 190, 200, 207, 216, 226, 227, 238, 254, 272, 273, 274, 275, 279, 281, 298, 300, 325, 327, 416, 435, 485, 494, 516], "highest_longitudinal_frequency_at_gamma_cm-1": 525, "frequencies_at_zone_boundary_cm-1": {"q = (0, 0, 1/2)": [21, 21, 37, 37, 62, 62, 65, 65, 77, 77, 90, 90, 116, 116, 146, 146, 183, 183, 190, 190, 204, 204, 221, 221, 235, 235, 273, 273, 277, 277, 278, 278, 300, 300, 318, 318, 426, 426, 479, 479, 521, 521], "q = (1, 0, 0) ≡ (0, 1, 0)": [37, 40, 49, 54, 62, 68, 68, 70, 74, 78, 82, 86, 119, 138, 139, 153, 154, 163, 195, 207, 210, 211, 217, 220, 240, 243, 245, 254, 263, 268, 286, 292, 292, 303, 315, 339, 435, 438, 481, 494, 503, 509], "q = (1, 0, 1/2) ≡ (0, 1, 1/2)": [39, 39, 54, 54, 55, 55, 70, 70, 80, 80, 83, 83, 138, 138, 146, 146, 150, 150, 201, 201, 209, 209, 218, 218, 242, 242, 245, 245, 269, 269, 289, 289, 298, 298, 329, 329, 439, 439, 475, 475, 514, 514], "q = (1/2, 1/2, 1/2)": [54, 54, 78, 78, 86, 86, 109, 109, 116, 116, 130, 130, 158, 158, 168, 168, 180, 180, 197, 197, 209, 209, 256, 256, 261, 261, 269, 269, 278, 278, 286, 286, 295, 295, 317, 317, 342, 342, 433, 433, 487, 487], "q = (1/2, 1/2, 0)": [54, 60, 68, 73, 86, 90, 107, 113, 115, 118, 127, 134, 149, 164, 167, 170, 174, 190, 194, 199, 206, 211, 244, 256, 256, 268, 271, 273, 273, 279, 281, 287, 294, 309, 313, 319, 337, 344, 426, 446, 473, 496]}, "dispersion_cm-1": {"(ζ, 0, 0)": {"ζ = 0": [0, 0, 0, 31, 43, 58, 65, 76, 78, 91, 95, 96, 112, 120, 122, 155, 186, 188, 190, 200, 207, 216, 225, 227, 238, 254, 271, 272, 273, 274, 279, 281, 298, 300, 325, 327, 416, 435, 485, 494, 494, 516], "ζ = 1/2*": [42, 60, 73, 83, 84, 91, 100, 110, 115, 121, 130, 136, 151, 153, 170, 172, 183, 188, 190, 192, 227, 228, 238, 243, 256, 258, 263, 269, 276, 279, 285, 286, 307, 307, 309, 320, 329, 342, 430, 446, 473, 497], "ζ = 1": [37, 40, 49, 54, 62, 68, 68, 70, 74, 78, 82, 86, 119, 138, 139, 153, 154, 163, 195, 207, 210, 211, 217, 220, 240, 243, 245, 254, 263, 268, 286, 292, 292, 303, 315, 339, 435, 438, 481, 494, 503, 509]}, "(0, ζ, 0)": {"ζ = 0": [0, 0, 0, 31, 43, 58, 65, 76, 78, 91, 95, 96, 113, 122, 124, 155, 180, 186, 188, 190, 207, 213, 216, 226, 238, 254, 272, 273, 274, 275, 279, 281, 295, 300, 325, 327, 416, 435, 481, 494, 502, 516], "ζ = 1/2*": [29, 34, 40, 55, 61, 61, 62, 72, 74, 77, 83, 91, 105, 129, 131, 158, 171, 190, 190, 196, 206, 213, 216, 223, 245, 254, 256, 257, 262, 278, 283, 287, 288, 302, 320, 333, 425, 441, 480, 498, 499, 512], "ζ = 1": [37, 40, 49, 54, 62, 68, 68, 70, 74, 78, 82, 86, 119, 138, 139, 153, 154, 163, 195, 207, 210, 211, 217, 220, 240, 243, 245, 254, 263, 268, 286, 292, 292, 303, 315, 339, 435, 438, 481, 494, 503, 509]}, "(0, 0, ζ)": {"ζ = 0": [0, 0, 0, 31, 52, 58, 65, 76, 78, 91, 96, 106, 112, 120, 122, 155, 180, 186, 190, 191, 200, 207, 216, 226, 227, 244, 272, 273, 274, 275, 279, 281, 298, 300, 312, 327, 416, 435, 474, 485, 516, 525], "ζ = 1/4*": [11, 20, 28, 34, 49, 59, 64, 76, 78, 89, 91, 96, 110, 119, 134, 152, 181, 185, 190, 191, 202, 206, 218, 224, 229, 242, 272, 274, 274, 276, 279, 280, 295, 308, 308, 325, 419, 432, 475, 483, 518, 524], "ζ = 1/2": [21, 21, 37, 37, 62, 62, 65, 65, 77, 77, 90, 90, 116, 116, 146, 146, 183, 183, 190, 190, 204, 204, 221, 221, 235, 235, 273, 273, 277, 277, 278, 278, 300, 300, 318, 318, 426, 426, 479, 479, 521, 521]}}, "density_of_states": {"bin_width_cm-1": 40, "percent_of_modes": [1, 12, 13, 10, 10, 7, 18, 11, 5, 1, 3, 4, 4, 0]}, "mean_frequency_cm-1": 222, "mean_frequency_by_element_cm-1": {"Ba": 97, "La": 133, "O": 298}, "debye_temperature_of_the_mean_frequency_K": 426, "widest_gap_cm-1": 0, "zero_point_energy_meV_per_atom": 41.3, "vibrational_free_energy_meV_per_atom": {"50 K": 41, "100 K": 37, "200 K": 22, "298 K": -4, "600 K": -124, "1000 K": -341}, "vibrational_entropy_J_per_K_mol_atoms": {"50 K": 3.2, "100 K": 9.5, "200 K": 20.8, "298 K": 29.3, "600 K": 45.6, "1000 K": 58.1}, "isochoric_heat_capacity_J_per_K_mol_atoms": {"50 K": 5.8, "100 K": 12.7, "200 K": 19.7, "298 K": 22.2, "600 K": 24.2, "1000 K": 24.7}, "isochoric_specific_heat_at_298_K_J_per_g_K": 0.325, "mean_on_site_force_constant_N_per_m": {"Ba": 97, "La": 183, "O": 93}, "rms_displacement_along_one_axis_at_298_K_Å": null, "rms_displacement_along_one_axis_at_0_K_Å": null, "rms_displacement_by_axis_at_298_K_Å": null}, "structure": {"cell": {"a": 3.632, "b": 12.032, "c": 11.789}, "sites": [["Ba", "4c", 0, 0.1131, 0.25], ["La", "8f", 0, 0.3674, 0.0729], ["O", "4a", 0, 0, 0], ["O", "4c", 0, 0.4585, 0.25], ["O", "8f", 0, 0.2628, 0.6053]], "relaxed_in": "r²SCAN", "starting_structure": "a calculated one from the Alexandria database"}, "ground_state": {"method": "r²SCAN", "program": "dft", "energy_above_hull_meV_per_atom": 40, "magnetic_order": "none"}, "notes_on_the_results": {"notes": ["No mode is imaginary at the wavevectors that were calculated. Between them the interpolation dips to 19i cm⁻¹ in a few modes, which is probably its own error. Calculated directly at q = (1/8, 1/8, 0), where it gave 13i, the lowest mode is 22 cm⁻¹.", "The zone's boundary is listed only where a wave doubles the cell. The softest mode there has 69% of its kinetic energy on La, 19% on Ba and 12% on O, and moves the atoms mostly along a.", "The spectrum has no gap wider than 6 cm⁻¹.", "The displacements are unsettled and may be far off, and the sums at 50 to 200 K are less sure than the rest, since they rest on the longest waves, which the interpolation makes too soft.", "The remaining notes are on the crystal's structure and ground state.", "The crystal lies 40 meV per atom above another structure of this formula, one from the Materials Project in space group Pnma."]}, "run_times": {"this_property": ["r²SCAN single point, 17 runs (14 atoms, 64 k-points): 18 to 35 s each on 4 vCPUs (AMD EPYC), summing to 7.1 min.", "r²SCAN single point, 59 runs: from 10 s (28 atoms, 32 k-points) to 2.0 min (112 atoms, 15 k-points) on 16 vCPUs (AMD EPYC), summing to 34 min.", "r²SCAN DFPT permittivity and Born charges with their ground state (14 atoms, 48 k-points, further k-points of its own for the field's response): 16 s on 16 vCPUs (AMD EPYC).", "phonopy, phonon spectrum and thermal properties from given force constants (14 atoms): 3 s on 4 vCPUs (AMD EPYC).", "phonopy, phonon density of states from given force constants (14 atoms): 2 s on 4 vCPUs (AMD EPYC).", "phonopy, phonon dispersion from given force constants (14 atoms): 2 s on 4 vCPUs (AMD EPYC).", "Together these used 9.6 vCPU-hours."]}}